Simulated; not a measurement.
{"material": "amorphous Ti₀.₈Hf₀.₂O₂ on monolayer WS₂", "family": "amorphous insulators on monolayer channels", "design": {"channel": "WS2", "host": "Ti", "guest": "Hf", "share": 0.2, "nitrogen": 0}, "what": "one cell of amorphous Ti₀.₈Hf₀.₂O₂", "formula": "Hf7Ti28O70", "method": "Quenched from the melt with the learned potential PET-MAD, which also gave the vibrations, and relaxed with its cell in r²SCAN (our DFT code). The gap with vibrations is from one snapshot, so its difference from the gap at rest is noisy. A gap is at Γ. It passes over one filled level for every 20 anions, and up to as many empty ones that are spread over fewer than ten atoms. The number of empty levels that are passed over is 2 in r²SCAN, 1 in HSE06, and in dielectric-dependent PBE0 1 at rest and 1 in the snapshot. So those four gaps may not all end on the same level. With 1 empty level passed over in each, and the same filled ones, the gaps would be 3.41, 4.61, 5.19 and 4.95 eV. Our DFT code is version 0.2.0, and VASP is version 6.6.1, in our patched build r10. PET-MAD gives forces in two ways, as the gradient of its energy and by a quicker direct prediction, which needn't agree with it. This cell was quenched with the gradient, and the glasses in the method's own check against measurements with the direct forces. The optical permittivity is from r²SCAN in VASP.", "check_against_measurements": {"summary": "This method failed its check, against 20 barriers for holes by photoemission on MoS₂ and WS₂ of one or more layers. A change of insulator was 1.31 eV off (root mean square), where 0.5 was allowed and predicting no change gives 1.28. The values were 1.0 eV off, and the worst, one each of TiO₂ and ZnO, 2.5 eV. Three changes of channel on silica were 0.95 eV off, against 0.57. Six conduction edges by internal photoemission were from 0.4 eV too low to 1.4 eV too high. These figures are from before hydrogen was tethered to the anions in the melt. The channel's gap, which the barrier for electrons subtracts, is unchecked, as are the density, the permittivity and the bonds.", "properties": {}}, "caveats": ["By our own rule, a cell is partly crystallised if its cations' strongest Bragg peak is over half a perfect crystal's. Glassy ones have 0.15 to 0.4 of it, and some lie between.", "The hybrid's gaps of these glasses can miss those of real films by about 2 eV either way. Silica's is 9.9 eV against a measured 8.9 (Afanas'ev and Stesmans, 2000)."], "quench_ps": 14.1, "partly_crystallised": false, "density_g_cm3": 4.193, "optical_permittivity_zz": 4.342, "gap_ev": {"r2scan": 3.455, "hse06": 4.609, "dielectric_dependent_pbe0": 5.19, "dielectric_dependent_pbe0_with_vibrations": 4.953}, "cations": {"Hf": {"anions_around": 6.286, "median_bond_angstrom": 2.118}, "Ti": {"anions_around": 5.214, "median_bond_angstrom": 1.92}}, "largest_force_left_ev_angstrom": 0.208, "structure_from_learned_potential": {"lattice_angstrom": [[11.363, 0.0, 0.0], [0.0, 11.363, 0.0], [0.0, 0.0, 11.363]], "sites_fractional": [["O", 0.3912, 0.267, 0.026], ["Ti", 0.5298, 0.3811, 0.3929], ["Ti", 0.8741, 0.8886, 0.1701], ["O", 0.4053, 0.4963, 0.0349], ["Hf", 0.1606, 0.6673, 0.2927], ["O", 0.1279, 0.4672, 0.9581], ["O", 0.3523, 0.0733, 0.1225], ["Hf", 0.3011, 0.8672, 0.4776], ["O", 0.3068, 0.8648, 0.8166], ["O", 0.2677, 0.7343, 0.6067], ["Ti", 0.04, 0.1099, 0.0677], ["O", 0.552, 0.8852, 0.2066], ["O", 0.6786, 0.5845, 0.0757], ["Ti", 0.6116, 0.2426, 0.68], ["O", 0.2557, 0.3252, 0.8075], ["O", 0.3433, 0.6864, 0.2399], ["O", 0.2272, 0.0615, 0.4358], ["O", 0.4121, 0.1411, 0.3284], ["O", 0.2518, 0.2055, 0.601], ["Ti", 0.2953, 0.1335, 0.9821], ["O", 0.241, 0.5537, 0.4235], ["O", 0.1639, 0.2412, 0.0172], ["Ti", 0.0179, 0.1977, 0.3248], ["O", 0.5012, 0.3569, 0.2322], ["O", 0.5267, 0.5341, 0.3938], ["O", 0.6121, 0.5273, 0.8603], ["O", 0.716, 0.2769, 0.8011], ["Ti", 0.2783, 0.0575, 0.2707], ["O", 0.4356, 0.6525, 0.8486], ["O", 0.498, 0.7288, 0.0444], ["O", 0.2051, 0.5006, 0.207], ["Ti", 0.0475, 0.5769, 0.8651], ["Ti", 0.4066, 0.8039, 0.1727], ["Ti", 0.569, 0.6708, 0.4701], ["O", 0.0361, 0.858, 0.7553], ["O", 0.2235, 0.956, 0.6361], ["O", 0.7277, 0.1664, 0.5896], ["O", 0.1195, 0.098, 0.2281], ["Ti", 0.2294, 0.4012, 0.3372], ["O", 0.7503, 0.8379, 0.0453], ["Ti", 0.5093, 0.5427, 0.7408], ["O", 0.3729, 0.3353, 0.445], ["O", 0.1185, 0.6253, 0.7175], ["O", 0.5776, 0.0821, 0.7498], ["O", 0.0046, 0.6158, 0.3528], ["O", 0.9141, 0.6249, 0.937], ["Ti", 0.1195, 0.0911, 0.5919], ["Hf", 0.4074, 0.9987, 0.714], ["O", 0.7102, 0.7029, 0.4064], ["O", 0.7704, 0.0152, 0.1885], ["Ti", 0.2224, 0.5723, 0.5864], ["Ti", 0.3448, 0.3317, 0.6788], ["O", 0.9379, 0.1935, 0.168], ["O", 0.9157, 0.8878, 0.3213], ["Ti", 0.1493, 0.8462, 0.0203], ["Ti", 0.7981, 0.6796, 0.0482], ["O", 0.1394, 0.4249, 0.5746], ["Ti", 0.6516, 0.9677, 0.8287], ["O", 0.9855, 0.9521, 0.0696], ["O", 0.9566, 0.1936, 0.9356], ["Ti", 0.4353, 0.8068, 0.9052], ["Ti", 0.7644, 0.2736, 0.4822], ["O", 0.1615, 0.7954, 0.4069], ["O", 0.3484, 0.5034, 0.6543], ["O", 0.3139, 0.8431, 0.0387], ["Ti", 0.5336, 0.5771, 0.9931], ["Ti", 0.1785, 0.7901, 0.741], ["O", 0.4519, 0.7751, 0.4575], ["O", 0.7269, 0.0669, 0.9434], ["Hf", 0.2658, 0.4031, 0.0694], ["O", 0.984, 0.0078, 0.5836], ["O", 0.6189, 0.3477, 0.5393], ["Ti", 0.3666, 0.1542, 0.4897], ["Hf", 0.0854, 0.3037, 0.8598], ["O", 0.7765, 0.9122, 0.7479], ["Hf", 0.7547, 0.1954, 0.2105], ["Ti", 0.4511, 0.2217, 0.1741], ["Ti", 0.9117, 0.8873, 0.6603], ["O", 0.5421, 0.936, 0.9655], ["O", 0.8775, 0.373, 0.5406], ["O", 0.1162, 0.7699, 0.1488], ["O", 0.3235, 0.9096, 0.2885], ["Ti", 0.0161, 0.3349, 0.606], ["O", 0.8581, 0.1857, 0.3672], ["O", 0.0569, 0.2058, 0.7114], ["Ti", 0.787, 0.2131, 0.9269], ["O", 0.1366, 0.7284, 0.9077], ["O", 0.9005, 0.7696, 0.5594], ["O", 0.5203, 0.8682, 0.7669], ["O", 0.4239, 0.0032, 0.5356], ["Hf", 0.8821, 0.7296, 0.3897], ["O", 0.0469, 0.2052, 0.4916], ["O", 0.6768, 0.2966, 0.3377], ["O", 0.2848, 0.2986, 0.2222], ["O", 0.0804, 0.342, 0.325], ["O", 0.7527, 0.287, 0.0602], ["O", 0.3485, 0.1012, 0.8409], ["O", 0.4528, 0.1989, 0.628], ["Ti", 0.6287, 0.9663, 0.1026], ["O", 0.5796, 0.6201, 0.6242], ["O", 0.4961, 0.3715, 0.7392], ["O", 0.1664, 0.0218, 0.989], ["O", 0.8663, 0.7169, 0.1868], ["O", 0.5889, 0.1315, 0.1524], ["O", 0.9999, 0.4282, 0.7719]]}, "structure_after_r2scan": {"lattice_angstrom": [[11.31, 0.113, 0.334], [0.113, 11.34, -0.351], [0.334, -0.351, 11.477]], "sites_fractional": [["O", 0.398, 0.2565, 0.0179], ["Ti", 0.5028, 0.3669, 0.3961], ["Ti", 0.867, 0.8895, 0.1735], ["O", 0.405, 0.4928, 0.0145], ["Hf", 0.1624, 0.6676, 0.288], ["O", 0.1126, 0.468, 0.9711], ["O", 0.3542, 0.0695, 0.1219], ["Hf", 0.2987, 0.8667, 0.4701], ["O", 0.3035, 0.8557, 0.8116], ["O", 0.2658, 0.7281, 0.6006], ["Ti", 0.0375, 0.1074, 0.0753], ["O", 0.5476, 0.8886, 0.1938], ["O", 0.6716, 0.58, 0.0511], ["Ti", 0.62, 0.2536, 0.7061], ["O", 0.2477, 0.3388, 0.828], ["O", 0.3495, 0.6841, 0.2336], ["O", 0.2322, 0.0538, 0.4414], ["O", 0.408, 0.1413, 0.3206], ["O", 0.2913, 0.1862, 0.6255], ["Ti", 0.2931, 0.1273, 0.9885], ["O", 0.2201, 0.5536, 0.4256], ["O", 0.1593, 0.2367, 0.0181], ["Ti", 0.0137, 0.2051, 0.3366], ["O", 0.5006, 0.3528, 0.2366], ["O", 0.5104, 0.5201, 0.426], ["O", 0.6198, 0.5085, 0.8332], ["O", 0.7207, 0.2733, 0.8228], ["Ti", 0.2768, 0.0552, 0.273], ["O", 0.4526, 0.6502, 0.8327], ["O", 0.5042, 0.7284, 0.0264], ["O", 0.2086, 0.5021, 0.199], ["Ti", 0.0496, 0.5735, 0.8719], ["Ti", 0.4095, 0.7981, 0.1613], ["Ti", 0.5653, 0.6665, 0.4694], ["O", 0.0289, 0.8446, 0.7435], ["O", 0.2263, 0.9522, 0.6351], ["O", 0.7307, 0.1877, 0.5922], ["O", 0.1196, 0.1002, 0.2352], ["Ti", 0.2224, 0.4018, 0.3282], ["O", 0.7525, 0.8417, 0.044], ["Ti", 0.5427, 0.5178, 0.7025], ["O", 0.3345, 0.3418, 0.4215], ["O", 0.1307, 0.6136, 0.7215], ["O", 0.5572, 0.0981, 0.7424], ["O", 0.001, 0.6188, 0.3346], ["O", 0.9092, 0.6267, 0.9342], ["Ti", 0.1278, 0.0892, 0.5886], ["Hf", 0.39, 0.9899, 0.711], ["O", 0.7047, 0.6853, 0.3924], ["O", 0.7641, 0.0196, 0.1953], ["Ti", 0.2383, 0.5645, 0.5851], ["Ti", 0.3279, 0.3385, 0.6899], ["O", 0.934, 0.1902, 0.1822], ["O", 0.9045, 0.8901, 0.3215], ["Ti", 0.1493, 0.8428, 0.0275], ["Ti", 0.7882, 0.6804, 0.0454], ["O", 0.1731, 0.4065, 0.605], ["Ti", 0.6362, 0.984, 0.818], ["O", 0.9842, 0.9503, 0.0757], ["O", 0.9544, 0.1842, 0.9465], ["Ti", 0.439, 0.8013, 0.8939], ["Ti", 0.7623, 0.308, 0.5069], ["O", 0.1601, 0.7961, 0.4102], ["O", 0.3725, 0.4991, 0.6449], ["O", 0.3149, 0.8327, 0.0331], ["Ti", 0.5318, 0.5719, 0.9645], ["Ti", 0.1753, 0.78, 0.7411], ["O", 0.452, 0.7751, 0.4524], ["O", 0.717, 0.0668, 0.9468], ["Hf", 0.2664, 0.4005, 0.0572], ["O", 0.9955, 0.007, 0.5845], ["O", 0.6508, 0.3983, 0.614], ["Ti", 0.3907, 0.148, 0.4861], ["Hf", 0.076, 0.3008, 0.8719], ["O", 0.771, 0.9326, 0.7386], ["Hf", 0.7494, 0.1996, 0.2321], ["Ti", 0.4467, 0.2202, 0.1665], ["Ti", 0.9112, 0.89, 0.653], ["O", 0.5439, 0.9355, 0.9582], ["O", 0.8986, 0.3831, 0.5538], ["O", 0.1156, 0.7706, 0.1546], ["O", 0.3227, 0.9063, 0.2836], ["Ti", 0.0298, 0.3376, 0.62], ["O", 0.8555, 0.2047, 0.3834], ["O", 0.0668, 0.2065, 0.7161], ["Ti", 0.7849, 0.2077, 0.9455], ["O", 0.13, 0.7284, 0.9085], ["O", 0.8882, 0.7763, 0.5478], ["O", 0.5184, 0.8764, 0.7583], ["O", 0.4356, 0.0054, 0.5367], ["Hf", 0.8731, 0.7296, 0.3777], ["O", 0.0648, 0.2079, 0.4979], ["O", 0.669, 0.3092, 0.3689], ["O", 0.2815, 0.2985, 0.2037], ["O", 0.0698, 0.3488, 0.3316], ["O", 0.7534, 0.2833, 0.0837], ["O", 0.3323, 0.0981, 0.8405], ["O", 0.4997, 0.2517, 0.5252], ["Ti", 0.6294, 0.9699, 0.0951], ["O", 0.59, 0.6401, 0.6223], ["O", 0.4748, 0.3393, 0.7483], ["O", 0.1694, 0.0134, 0.0004], ["O", 0.8522, 0.7173, 0.1839], ["O", 0.5898, 0.1341, 0.1569], ["O", 0.0, 0.4248, 0.7821]]}, "run_times": ["r²SCAN and HSE06 on the channel in our DFT code, 2 runs (3 to 12 atoms): 22 to 28 s each on 16 vCPUs (AMD EPYC, Intel Xeon).", "melt and quench of the film with PET-MAD, 16 runs (132 atoms): 1,575 to 3,360 s each on 4 vCPUs (AMD EPYC).", "relaxation of the sheet on the film with PET-MAD and D3, 16 runs (168 atoms): 406 to 713 s each on 4 vCPUs (AMD EPYC).", "r²SCAN+rVV10 relaxation of the stack in our DFT code, 16 runs (168 atoms): 66 to 275 s each on 16 vCPUs (AMD EPYC, Intel Xeon).", "melt, quench and vibrations of the glass with PET-MAD, on its energy's gradient, 6 runs (105 atoms): 3,963 to 4,126 s each on 4 vCPUs (AMD EPYC).", "r²SCAN relaxation of the glass in our DFT code, 6 runs (105 atoms): 159 to 551 s each on 16 vCPUs (AMD EPYC, Intel Xeon).", "levels of the glass in our DFT code, once with HSE06 and twice with dielectric-dependent PBE0, 6 runs (105 atoms): 315 to 553 s each on 16 vCPUs (AMD EPYC, Intel Xeon)."]}